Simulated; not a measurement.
{"formula": "CsK4Hg3F12", "space_group": "Im-3", "property": "magnetic ground state among collinear orders", "method": {"name": "r²SCAN", "program": "dft", "known_error": "On oxides and halides that come out as metals without a U in our tests, it told rightly whether a magnet has a net moment or is an antiferromagnet in 25 of 44, and gave moments to 32 of 38 that have no magnetic order. Its competing phases and elements may have used any of our builds. Put on one zero, their energies agreed within 0.13 meV per atom in nine of ten, but about one magnetic run in fifty ended in another state."}, "notes": ["The moments are spins alone, and a site's is that within a sphere whose radius is about 0.4 of its atom's shortest bond.", "The values with spin–orbit coupling rest on a further run, with no atom moved and the spins started along c. All the others leave it out.", "Without a U, r²SCAN can turn an insulating oxide or halide with moments into a metal.", "r²SCAN can give a metal moments that are too large, or that the real one lacks, and can choose the wrong order."], "caution": "Some of these results are doubtful; see the notes after them.", "values": {"magnetic_order": "ferromagnetic", "kind_of_order_is_decided_in_this_method": false, "net_moment_μB_per_formula_unit": 1.0, "magnetisation_T": 0.029, "site_moments_μB": {"Hg": 0.11, "F": 0.06}, "spin_polarisation_at_fermi_level_percent": -100, "whole_band_gap_of_the_insulating_spin_eV": 3.15, "with_spin_orbit": {"net_spin_moment_μB_per_formula_unit": 0.31}, "without_it_on_the_same_k_points": {"net_spin_moment_μB_per_formula_unit": 1.0}, "list_of_orders": [{"order": "parallel spins", "energy_meV_per_magnetic_atom": 0}, {"order": "no moments", "energy_meV_per_magnetic_atom": 26}]}, "structure": {"cell": {"a": 9.258}, "sites": [["Cs", "2a", 0, 0, 0], ["K", "8c", 0.25, 0.25, 0.25], ["Hg", "6b", 0, 0.5, 0.5], ["F", "24g", 0, 0.1571, 0.3302]], "relaxed_in": "r²SCAN", "starting_structure": "a calculated one from the Alexandria database"}, "ground_state": {"method": "r²SCAN", "program": "dft", "energy_above_hull_meV_per_atom": 75}, "notes_on_the_results": {"notes": ["By their coarse meshes of k-points, the list's energies can be several meV off.", "The polarisation is averaged over about 0.1 eV, and is negative since it favours the minority spin.", "The magnetic order is undecided, since a rougher run with opposed spins, which are slight within the atomic spheres, ended near or below parallel spins and wasn't followed up. The values are for the lowest of the other states.", "No state is clearly lower than this one, of those found from five collinear starts. The list's distances and energies, per Hg, are from rougher runs with fewer k-points, on the structure relaxed from parallel spins. With the full k-points, and relaxed only where that promised a gain, the best other state lies 26 meV per Hg higher. One rougher run, whose opposed spins are slight within the atomic spheres, ended level with parallel spins, and isn't counted among the other states. So parallel spins may lead by less or not at all.", "The ground state's Fermi level lies less than 0.1 eV below a gap of about 2.8 eV, with 1 hole between them for every 20 atoms. A functional without exact exchange, or a high symmetry, can spread out a carrier that the real crystal traps. It is a half-metal, with its gap in the majority spin."]}}